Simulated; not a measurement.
{"formula": "BaBi2Sb", "space_group": "C2/m", "property": "Mössbauer parameters", "of": {"nucleus": "121Sb"}, "method": {"name": "r²SCAN+rVV10", "program": "dft", "known_error": "In our tests its isomer shifts missed 16 measured ones by 0.5 mm/s on average, and its quadrupole couplings missed 83 measured ones of various elements, three of them Sb's, by 10% in the median."}, "notes": ["The parameters are for atoms at rest. Velocities are for the γ ray of 37.13 keV. The coupling is eQVzz, for the ground level's tabulated quadrupole moment Q of −543 mb (Stone, IAEA, INDC(NDS)-0833, 2021).", "The isomer shift is against InSb, from the density at the nucleus by a straight line that is fitted to the measured shifts of 16 sites. In our tests that line put InSb itself at +0.47 mm/s, and not at zero. How well it ranks similar crystals hasn't been tested.", "Spin–orbit coupling is left out, which can move the gradients at and beside Bi and Sb. In our tests it moved some heavy elements' by next to nothing, and Bi's in Bi₂Se₃ by over half."], "values": {"sites": {"Sb": {"isomer_shift_mm_per_s": -1.43, "quadrupole_coupling_mm_per_s": 19.02, "Vzz_1e21_V_per_m2": -43.4, "asymmetry": 0.17, "Vzz_axis": "at 88° to its shortest bond (to Bi)"}}}, "structure": {"cell": {"a": 12.211, "b": 4.315, "c": 5.73, "beta": 112.19}, "sites": [["Ba", "2a", 0, 0, 0], ["Bi", "4i", 0.2123, 0, 0.6567], ["Sb", "2d", 0, 0.5, 0.5]], "relaxed_in": "r²SCAN+rVV10", "starting_structure": "a calculated one from the Alexandria database"}, "ground_state": {"method": "r²SCAN+rVV10", "program": "dft", "energy_above_hull_meV_per_atom": 76, "magnetic_order": "none"}, "notes_on_the_results": {"notes": ["By Löwdin's projections, Sb's valence shell holds 1.69 s and 3.44 p electrons, of which the p orbital along the axis of Vzz holds 1.45 electrons, and the two across it 1.00 each on average. These counts move charge from anions to cations, so they compare only between sites with like neighbours, and to about 0.03 electron. In our tests such counts followed large changes of a gradient, but not always those of about 10%. In a few test crystals an s electron was worth about −19 mm/s of shift, and a p electron +1."]}, "run_times": {"this_property": ["r²SCAN+rVV10 single point with electric field gradients, 2 runs (4 atoms): 12 s (2,880 k-points) and 69 s (8,000 k-points) on 16 vCPUs.", "r²SCAN+rVV10 single point (4 atoms, 1,728 k-points): 13 s on 16 vCPUs (AMD EPYC).", "Together these used 25 vCPU-minutes."]}}